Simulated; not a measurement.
{"formula": "In3AlAs4", "space_group": "P-43m", "property": "point defect", "of": {"defect": "Mg on Al's site"}, "method": {"name": "DD-RSH-CAM supercell at one k-point, with the atoms relaxed from where r²SCAN+rVV10 left them after a search in PBEsol, and corrected for its size, with r²SCAN+rVV10's changes of energy in a larger supercell of 96 atoms", "program": "VASP 6.6.1, with our DFT code for the band gap and the permittivities, and pydefect 0.10.1 for the correction", "known_error": "Four deep acceptors' levels were 0.4 to 1.2 eV deeper than measured; those tests had no larger supercell and no relaxation in the hybrid."}, "notes": ["Charges from +1 to −1 were calculated, in a supercell of 48 atoms whose images lie 10.3 Å apart. There, at one mean-value k-point, away from Γ, VASP relaxed six defect structures with PBEsol, and then, with r²SCAN+rVV10, the best at each charge that the defect held. A relaxation stops, often at its first step in the second functional, once it is predicted to gain under 4 meV more in the first or 8 meV in the second, and that gain is counted. One that runs out of steps may have up to 50 meV left. The size correction (after Kumagai and Oba) uses a static permittivity of 13.6.", "Only the nearest neighbours are listed, so longer bonds may be left out.", "A shallow level's depth isn't the hybrid's own, since the model takes its mass and permittivity from the study in r²SCAN."], "caution": "Some of these results are doubtful; see the notes after them.", "structure": {"cell": {"a": 5.972}, "sites": [["In", "3c", 0, 0.5, 0.5], ["Al", "1a", 0, 0, 0], ["As", "4e", 0.2391, 0.2391, 0.2391]], "relaxed_in": "r²SCAN+rVV10", "starting_structure": "an ordered model of a disordered alloy, made by putting other elements into a structure from the Materials Project or the Crystallography Open Database and relaxing it with the learned potential PET-OMat"}, "values": {"host_band_gap_eV": 1.14, "stable_charges": [0, -1], "transition_levels": [{"charges": "0/-1", "above_valence_band_eV": 0.04, "below_conduction_band_eV": 1.1, "kind": "shallow acceptor"}]}, "ground_state": {"method": "r²SCAN+rVV10", "program": "our DFT code", "energy_above_hull_meV_per_atom": 8, "magnetic_order": "none"}, "notes_on_the_results": {"notes": ["VASP then relaxed the perfect cell and two of the defect's structures in DD-RSH-CAM, on the same lattice but without dispersion forces. The perfect cell's atoms hardly moved. The valence-band top is the perfect cell's highest level, moved by r²SCAN's step from its k-point to the true top, and the gap of 1.1 eV is DD-RSH-CAM's by our DFT code. DD-RSH-CAM's share of exact exchange falls from 100% at short range to 9% at long range, which is the inverse of the crystal's electronic permittivity, and is half way between at 0.4 Å.", "With r²SCAN+rVV10, VASP also relaxed the states that are stable or nearly so in a larger supercell, of 96 atoms whose images lie 14.6 Å apart, and corrected them likewise. That changed their energies by +0.02 eV at −1. DD-RSH-CAM wasn't run in that cell, and its energies at those charges are given the same changes.", "As the Fermi level rises through the gap, the defect's charge goes from 0 to −1. (0/−1) is shallow: no deeper state of its hole was found, and a hydrogen-like model with a calculated band mass of 0.59 free-electron masses binds it by roughly 0.044 eV. No positive state was found to be stable in the gap.", "Counting from the valence-band top, the study from r²SCAN+rVV10's energies, in HSE06's gap of 1.0 eV, has (0/−1) shallow, about 0.044 eV from the valence-band top by a hydrogen-like model.", "At a charge of −1, it has 4 As at 2.57 Å, where Al had 4 As at 2.47 Å.", "In DD-RSH-CAM some of the charge is in a band at a charge of 0, so that state is left out.", "The defect's own relaxation in DD-RSH-CAM gained 0.00 eV at −1.", "These further numbers aren't settled. A state at a charge of 0 isn't counted, since some of the charge is in a band. If it is counted, then by DD-RSH-CAM's own states, at 0 and −1, (0/−1) lies 0.10 eV inside the valence band. The energy of so spread a hole depends on the cell. At its one k-point, the perfect crystal's highest filled level lies 0.46 eV below the valence-band top, and the hole gains up to 0.16 eV by exchange with itself.", "The remaining notes are on the crystal's structure and ground state.", "At its size, the gap in r²SCAN+rVV10 is typically 20 to 40% too narrow, by our tests, and can be under half the real one."]}, "run_times": {"this_property": ["Our DFT code, r²SCAN DFPT permittivity and Born charges with their ground state (8 atoms, 256 k-points, 256-point k-mesh for the density and further k-points of its own for the field's response): 22 s on 16 vCPUs (AMD EPYC).", "Our DFT code, RPA@r²SCAN dielectric matrix at one q-point with its ground state (8 atoms, 4 k-points, 888 empty bands, 150 eV screening cutoff): 10 s on 16 vCPUs (AMD EPYC).", "Our DFT code, DD-RSH-CAM single point (8 atoms, 5×5×5 k-mesh): 36 s on 16 vCPUs (AMD EPYC).", "Our DFT code, r²SCAN single point, 2 runs (8 atoms): 5 s (54 k-points) and 7 s (256 k-points) on 4 vCPUs (AMD EPYC).", "Our DFT code, r²SCAN single point with band energies, 3 runs (8 atoms): from 3 s (5×5×5 k-mesh, bands at 4 k-points) to 12 s (108 k-points, bands at 51 k-points) on 4 vCPUs (AMD EPYC), summing to 20 s.", "Our DFT code, HSE06 single point (8 atoms, 5×5×5 k-mesh): 27 s on 16 vCPUs (AMD EPYC).", "Our DFT code, r²SCAN DFPT Γ-point phonons, permittivity and Born charges with their ground state (8 atoms, 256 k-points, 256-point k-mesh for the density and further k-points of its own for the field's response): 51 s on 16 vCPUs (AMD EPYC).", "pydefect, finite-size charge corrections, 7 runs: 1 to 3 s each on 4 vCPUs (AMD EPYC), summing to 14 s.", "Its runs, timed or not, include those on the perfect crystal, and the semilocal search for the defect's structures."]}}